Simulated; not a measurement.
{"formula": "KNaTe", "space_group": "Pnma", "property": "Bader charges", "method": {"name": "r²SCAN+rVV10, with Bader's analysis of the density", "program": "our DFT code", "known_error": "In our tests on over 100 crystals, our DFT code's and VASP's mean charges of an element differed by 0.01 e in the median, and by about 0.3 e at most, in perchlorates, where our DFT code's match a calculation with all the electrons."}, "notes": ["A Bader charge is not an oxidation state: in a salt it's usually smaller, and in an alloy it also counts how the atoms share the space.", "Our own script averages the atoms' charges, and gives any maximum of the density on a bond between two like atoms of a non-metal or metalloid to those atoms.", "The values leave out spin–orbit coupling.", "The remaining notes are on the crystal's structure and ground state.", "The gap in r²SCAN+rVV10 is typically 20 to 30% too narrow, by our tests.", "With spin–orbit coupling a gap in r²SCAN+rVV10 is usually too narrow, so it needn't be nearer the real one than the gap without."], "structure": {"cell": {"a": 8.497, "b": 5.112, "c": 9.17}, "sites": [["K", "4c", 0.0104, 0.25, 0.1895], ["Na", "4c", 0.1479, 0.25, 0.5753], ["Te", "4c", 0.2773, 0.25, 0.8959]], "relaxed_in": "r²SCAN+rVV10", "starting_structure": "a measured one from the Crystallography Open Database"}, "values": {"mean_charges_e": {"K": 0.78, "Na": 0.81, "Te": -1.59}, "mean_basin_volumes_Å3": {"K": 23.8, "Na": 10.9, "Te": 64.9}}, "ground_state": {"method": "r²SCAN+rVV10", "program": "our DFT code", "energy_above_hull_meV_per_atom": 0, "magnetic_order": "none"}, "notes_on_the_results": {"notes": ["The remaining notes are on the crystal's structure and ground state.", "An estimate puts this formula's other structure higher. It rests on a stored DFT result in our DFT code's r²SCAN, shifted by a fit to the scale of our DFT code's r²SCAN+rVV10. Only the shift depends on a structure that a learned potential relaxed."]}, "run_times": {"this_property": ["Our DFT code, r²SCAN+rVV10 single point with Bader charges (12 atoms, 90 k-points): 34 s on 4 vCPUs (AMD EPYC)."]}}